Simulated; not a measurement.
{"step": "N2* → 2 N*", "covered_by": "F*, 12 in the cell, or 10.7 a nm²", "face": "Mo(110)", "about": "Part of a network of reactions for the thermal atomic layer deposition of Mo on itself. The slab was cut from the crystal at rev-vdW-DF2's lattice (a = 3.149 Å), and is 6.7 Å thick, with its lowest 50% of atoms held. In rev-vdW-DF2's tests of this slab with Cl, CO and an adatom, a finer k-mesh than the energies' moved an energy of adsorption by up to 0.03 eV (1.5%), a wider cell (where the site was the same) by 0.02 eV (0.8%), and more held layers by 0.02 eV (0.9%), where the percentages are of those energies' mean size. ", "method": "Plane-wave PAW DFT in our DFT code. rev-vdW-DF2 made the structures and vibrations, from starts that learned potentials proposed, and r²SCAN+rVV10, optB88-vdW and RPBE are single points on those structures. optB88-vdW is close kin to rev-vdW-DF2, so their agreement shows little. RPBE has no dispersion, so it binds large fragments too weakly, to the slab and to each other. A star marks what is adsorbed. Energies are electronic, with no zero-point energy unless they say so. PET-MAD ran with D3 dispersion. The slab is Mo64, with its lowest 32 atoms held, in a cell of 1.12 nm² by 22.5 Å, with a dipole correction. Its k-mesh is 2×2 shifted for structures and 3×3 for energies, which are extrapolated from a Gaussian smearing of 0.2 eV. Each energy had a search for lower electronic states. rev-vdW-DF2's also tested for a magnet, and the other methods have spin only where it found one. In a bond or a structure the slab's atoms are marked (s) and the layer's (l), and z is from the slab's highest atom under the layer alone. Atoms count as bonded within 1.22 times the sum of their covalent radii plus 0.1 Å, and hollows of different stacking aren't told apart. Wavenumbers are with the slab held still, so by the reduced mass the stretch of a bond to one of its atoms is too low, by up to about half where that atom is much the lighter. The layer is held still too, so the stretch of a heavy atom's bond to one of its light atoms can be several times too low. The layer's copies are spectators, and whatever the equation names is added to them. Every structure has that same count, which stay whole on the slab but are arranged anew, and its energy is taken against the layer alone, as its own search arranged it, which needn't be the lowest way. What is added can squeeze the spectators into the rest of a small cell, which can cost more than on a wide face at this coverage. Only a metal atom that is added, bare or in a complex, may bond to spectators, and not if one of its ligands is their like. Any other bond to one counts as another species, and so as another step. Whether such a layer would form, or last at a process's temperature, isn't tested here. Each reactant and product is at its lowest found, in a cell of its own with the whole layer.", "the_layer_alone_in_rev-vdW-DF2": {"copies_by_their_bonds": {"F to 3 Mo": 8, "F to 2 Mo": 4}}, "search": "The learned potential PET-MAD began 18 scans and 40 guesses with the bonds half made, tried tops in 112 further arrangements of the spectators, and refined the lowest. DFT tried 3 of its lowest paths, and a lower one may exist. Moves between sites, of the spectators too, are taken to be faster than the step.", "known_errors": ["Against 15 barriers of small molecules on Ru, Rh, Ir and NiAl, derived from measurements (three are those of functionals that match molecular beams, one of them RPBE), the mean absolute error was 0.41 eV (46% of the mean size) in rev-vdW-DF2, 0.50 (55%) in r²SCAN+rVV10, 0.35 (39%) in optB88-vdW and 0.16 (18%) in RPBE. On average rev-vdW-DF2 put the 7 from the gas 0.56 eV (77%) too low, the 5 splittings on the surface 0.29 eV (31%) too low and the 3 recombinations 0.28 eV (22%) too high. In rev-vdW-DF2, 29 differences between them of over 0.2 eV (0.87 on average) were 58% off, and 86% had the right sign. So rev-vdW-DF2 missed our pass mark (0.2 eV and 25%, with differences under 50% off and 85% right in sign). RPBE met it. Trends between faces are barely tested. No measured case had a halogen, a precursor or a large ligand, or was on Mo or a silicide.", "That check is of clean faces. Among spectators only two values were checked, water's binding among O on Ru and CO's barrier to burning among O on Rh (with 0.44 of a layer, against the measured 0.5), and the mean absolute error was 0.18 eV (20% of the mean size) in rev-vdW-DF2, 0.33 (37%) in r²SCAN+rVV10, 0.18 (21%) in optB88-vdW and 0.27 (30%) in RPBE. These are too few for a pass.", "A lower arrangement may exist. A fragment that is no step's reactant has seldom had such a start.", "Of 161 random states and tops on covered faces, a search twice as long from another seed found one lower by over 0.1 eV for 29 (18%), by 1.12 eV at most, and only a higher one for 25. It found one for 1 of the 2 that had none.", "In 14 random cases with no spin in the narrower cells, VASP's r²SCAN+rVV10 gave the saddles' heights over their two ends within 0.008 eV of this program's on average (1.0% of their mean size), and 0.04 eV at worst."], "outcome": "The top is a saddle that was converged on DFT's forces, with a negative curvature along its mode. DFT relaxations from its two sides gave the structures before and after it. Those could stop at 0.05 eV/Å, so either may be a shelf and no true minimum.", "top_above_the_reactants_eV": {"covered": {"rev-vdW-DF2": 0.8, "r²SCAN+rVV10": 0.87, "optB88-vdW": 0.77, "RPBE": 0.82, "range": "0.10 eV, 12% of their mean size (0.10 eV without RPBE)"}, "clean": {"rev-vdW-DF2": 0.62, "r²SCAN+rVV10": 0.69, "optB88-vdW": 0.56, "RPBE": 0.59}}, "top_above_the_free_molecule_eV": {"covered": {"rev-vdW-DF2": -0.26, "optB88-vdW": -0.13, "signs": "differ, but only by RPBE's"}, "clean": {"rev-vdW-DF2": -0.99, "r²SCAN+rVV10": -1.11, "optB88-vdW": -0.94, "RPBE": -0.19}}, "top_above_the_products_eV": {"covered": {"rev-vdW-DF2": 2.76, "r²SCAN+rVV10": 2.82, "optB88-vdW": 2.77, "RPBE": 2.85, "range": "0.09 eV, 3% of their mean size (0.06 eV without RPBE)"}, "clean": {"rev-vdW-DF2": 2.59, "r²SCAN+rVV10": 2.78, "optB88-vdW": 2.63, "RPBE": 2.6}}, "reaction_energy_eV": {"covered": {"rev-vdW-DF2": -1.95, "r²SCAN+rVV10": -1.95, "optB88-vdW": -2.0, "RPBE": -2.03, "range": "0.08 eV, 4% of their mean size (0.05 eV without RPBE)", "signs": "agree"}, "clean": {"rev-vdW-DF2": -1.97, "r²SCAN+rVV10": -2.1, "optB88-vdW": -2.07, "RPBE": -2.01}}, "rise_of_the_top_from_the_clean_face_eV": {"rev-vdW-DF2": 0.73, "optB88-vdW": 0.81, "signs": "agree"}, "rates": {"about": "By transition-state theory, at kT/h over the highest in free energy of the top and the two sides, with no tunnelling, diffusion or count of equivalent paths. Where two fragments meet, a constant is per site, and is to be multiplied by both coverages. The adsorbate's atoms vibrate harmonically on a rigid slab, with imaginary modes and those under 50 cm⁻¹ raised to that, which understates the entropy of what is loosely bound. They leave out the layer's own vibrations and the entropy of its arrangements.", "°C": [200, 300, 400], "forward": {"rev-vdW-DF2_zero_point_change_to_the_top_eV": -0.05, "rev-vdW-DF2_prefactor_over_the_top_at_300_°C_per_s": "9.9e+12", "log10_rate_constant_per_s": {"rev-vdW-DF2": [4.9, 6.4, 7.4], "r²SCAN+rVV10": [4.2, 5.8, 6.9], "optB88-vdW": [5.3, 6.7, 7.7], "RPBE": [4.7, 6.2, 7.3], "range": [1.1, 0.9, 0.8], "range_without_RPBE": [1.1, 0.9, 0.8]}}, "backward": {"rev-vdW-DF2_zero_point_change_to_the_top_eV": -0.06, "rev-vdW-DF2_prefactor_over_the_top_at_300_°C_per_s": "2.0e+13", "log10_rate_constant_per_s": {"rev-vdW-DF2": [-15.5, -10.4, -6.8], "r²SCAN+rVV10": [-16.2, -11.0, -7.3], "optB88-vdW": [-15.6, -10.5, -6.9], "RPBE": [-16.5, -11.3, -7.5], "range": [1.0, 0.9, 0.7], "range_without_RPBE": [0.7, 0.6, 0.5]}}, "from_the_gas": {"about": "Of an ideal gas that is trapped at every collision, and then either leaves or takes this step, on 15 sites a nm². It assumes a free way to where the path begins, which may be a ready hole in the layer, so the real chance may be orders of magnitude lower.", "collisions_per_site_and_s_at_10_Pa": [15000.0, 14000.0, 13000.0], "log10_chance_per_collision_if_the_way_in_is_free": {"rev-vdW-DF2": [-1.0, -1.3], "r²SCAN+rVV10": [-0.1, -0.4, -0.7], "optB88-vdW": [-1.9, -2.1, -2.2], "RPBE": [-9.6, -8.5, -7.7], "range_without_RPBE": [1.8, 1.7, 1.5]}}}, "in_rev-vdW-DF2": {"apart": {"N2*": "N to 3 Mo (×2)", "N*": "N to 3 Mo"}, "along_the_path": {"before": {"eV_against_the_top_on_the_structures_mesh": -0.79, "parting_N1–N2_Å": 1.33, "bonded": "N to 3 Mo (×2)"}, "top": {"eV_against_the_top_on_the_structures_mesh": 0.0, "parting_N1–N2_Å": 1.86, "bonded": "N to 3 Mo (×2)"}, "after": {"eV_against_the_top_on_the_structures_mesh": -1.94, "parting_N1–N2_Å": 2.84, "bonded": "N to 3 Mo (×2)"}}, "at_the_top": {"bonds_to_the_slab_Å": {"N1–Mo(s)": [1.93, 1.99, 2.59], "N2–Mo(s)": [1.94, 2.03, 2.23]}, "bader_charge_e": -1.72, "bader_charges_e": {"N1": -0.81, "N2": -0.91}, "work_function_eV": {"the_layer_alone": 5.59, "with_it": 6.2}, "wavenumbers_cm-1": "549i 189 309 427 527 557", "to_the_nearest_spectators_Å": ["N2–F(l) 2.92", "N2–F(l) 3.00", "N1–F(l) 3.21"], "structure_Å": "N1 0.00 0.00 1.25; N2 -1.77 0.58 1.14; Mo(s) -2.02 -0.91 -0.08; Mo(s) 0.75 -1.12 -0.13; Mo(s) -0.10 1.54 0.01; Mo(s) -2.94 1.68 -0.09; F(l) -2.71 3.33 1.40; F(l) -0.08 3.02 1.61; F(l) 3.17 0.41 1.54"}}, "doubts": ["The barrier to getting through the layer from the gas has no estimate here, and may be what limits this step."], "run_times": ["a search for a fragment's layers with the learned potential PET-MAD (90 atoms): 5,253 s on 16 vCPUs (AMD EPYC).", "anneals by molecular dynamics, and relaxations with a learned potential, and not DFT (76 atoms): 202 s on one shared H100.", "relaxations with a learned potential, and not DFT (76 atoms): 2 s on one shared H100.", "rev-vdW-DF2 relaxation of a slab in our DFT code, 5 runs (76 atoms): 44 to 109 s each on 16 vCPUs (AMD EPYC).", "rev-vdW-DF2 single point on a slab in our DFT code, with a search for lower electronic states, 3 runs (76 to 78 atoms): 23 to 571 s each on 16 vCPUs (AMD EPYC, Intel Xeon).", "a search for a fragment's poses with the learned potential PET-MAD (66 atoms): 85 s on 16 vCPUs (AMD EPYC).", "a search for a step's saddles with the learned potential PET-MAD, 2 runs (66 to 78 atoms): 155 to 821 s each on 16 vCPUs (AMD EPYC).", "a search for a fragment's poses among spectators with the learned potential PET-MAD (78 atoms): 468 s on 16 vCPUs (Intel Xeon).", "rev-vdW-DF2 search for a saddle and its ends in our DFT code, with the learned potential PET-MAD choosing the steps (78 atoms): 965 s on 16 vCPUs (AMD EPYC).", "r²SCAN+rVV10 single point on a slab in our DFT code, with a search for lower electronic states, 2 runs (76 to 78 atoms): 183 to 273 s each on 16 vCPUs (Intel Xeon).", "optB88-vdW single point on a slab in our DFT code, with a search for lower electronic states, 2 runs (76 to 78 atoms): 45 to 56 s each on 16 vCPUs (AMD EPYC).", "RPBE single point on a slab in our DFT code, with a search for lower electronic states, 2 runs (76 to 78 atoms): 31 to 67 s each on 16 vCPUs (AMD EPYC, Intel Xeon).", "rev-vdW-DF2 force constants of an adsorbate by finite differences in our DFT code (78 atoms): 306 s on 16 vCPUs (Intel Xeon)."]}